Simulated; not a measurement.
{"formula": "BaSb2O6", "space_group": "P-31m", "property": "infrared spectrum", "method": {"name": "r²SCAN, from the harmonic vibrations at Γ and the Born charges", "program": "dft", "known_error": "In our tests of r²SCAN on 200 measured infrared and Raman lines of 41 crystals, half of the frequencies were within 1.6% and nine in ten within 7%, soft ones worst, but no intensity was compared with a measurement."}, "notes": ["By symmetry, the optical modes are 2A1g + 4Eg, seen in Raman spectra alone; 3A2u + 4Eu, seen in infrared spectra alone; and A1u + 2A2g, seen in neither.", "The lines are at their harmonic, transverse frequencies. Stability away from Γ wasn't calculated. Only some are described one by one, mostly the strongest. Intensities are areas, averaged over directions and for a mole of the formula as it's written. A relative one has the largest as 100, and is null where symmetry forbids the line. Brackets give the direction of the field that is absorbed. Only the main shares of the kinetic energy are given. A line with no motion named may still stretch bonds.", "The values leave out spin–orbit coupling.", "The remaining notes are on the crystal's structure and ground state.", "The gap in r²SCAN is typically 20 to 30% too narrow, by our tests."], "caution": "The crystal's structure or ground state is in some doubt; see the notes after the results.", "values": {"infrared_active_lines": 7, "strongest_line_cm-1": 503, "its_intensity_km_per_mol": 1897, "total_intensity_km_per_mol": 5345, "highest_polar_longitudinal_frequency_cm-1": 681, "lines": [{"frequency_cm-1": 92, "symmetry": "Eu (⊥ c)", "relative_intensity": 7, "raman_active": false, "kinetic_energy": "Ba 71%, Sb 20%"}, {"frequency_cm-1": 116, "symmetry": "A2u (∥ c)", "relative_intensity": 7, "raman_active": false, "kinetic_energy": "Ba 65%, O 22%"}, {"frequency_cm-1": 299, "symmetry": "Eu (⊥ c)", "relative_intensity": 53, "raman_active": false, "kinetic_energy": "O 86%"}, {"frequency_cm-1": 503, "symmetry": "Eu (⊥ c)", "relative_intensity": 100, "raman_active": false, "kinetic_energy": "O 90%", "motion": "stretches Sb–O"}, {"frequency_cm-1": 543, "symmetry": "Eu (⊥ c)", "relative_intensity": 60, "raman_active": false, "kinetic_energy": "O 95%", "motion": "stretches Sb–O"}, {"frequency_cm-1": 578, "symmetry": "A2u (∥ c)", "relative_intensity": 54, "raman_active": false, "kinetic_energy": "O 73%, Sb 27%", "motion": "stretches Sb–O"}, {"frequency_cm-1": 661, "symmetry": "A1u", "relative_intensity": null, "raman_active": false, "kinetic_energy": "O 100%", "motion": "stretches Sb–O"}], "all_absorbing_lines_cm-1": [92, 116, 257, 299, 503, 543, 578], "their_relative_intensities": [7, 7, 0, 53, 100, 60, 54]}, "structure": {"cell": {"a": 5.323, "c": 5.807}, "sites": [["Ba", "1a", 0, 0, 0], ["Sb", "2d", "1/3", "2/3", 0.5], ["O", "6k", 0.3851, 0, 0.6928]], "relaxed_in": "r²SCAN", "starting_structure": "a measured one from the Crystallography Open Database"}, "ground_state": {"method": "r²SCAN", "program": "dft", "energy_above_hull_meV_per_atom": 0, "magnetic_order": "none"}, "notes_on_the_results": {"notes": ["The Born charges, as means over directions and each element's atoms, are 2.83 for Ba, 4.26 for Sb and −1.89 for O.", "The remaining notes are on the crystal's structure and ground state.", "Learned potentials relaxed some other structures of this formula and put them higher, and DFT didn't calculate them, so one may still be lower."]}, "run_times": {"this_property": ["r²SCAN DFPT Γ-point phonons, permittivity and Born charges with their ground state (9 atoms, 81 k-points, 160-point k-mesh for the field's response in a reduced basis): 1.9 min on 16 vCPUs (AMD EPYC)."]}}